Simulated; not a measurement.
{"formula": "Ba2MgZn4In3", "space_group": "P-4m2", "property": "relaxed structure and formation energy", "method": {"name": "r²SCAN", "program": "dft", "known_error": "On alloys and other crystals with few anions or none in our tests, it missed measured formation enthalpies by 0.05 eV per atom and volumes by 1.5% on average. Its competing phases and elements may have used any of our builds. Put on one zero, their energies agreed within 0.13 meV per atom in nine of ten, but about one magnetic run in fifty ended in another state."}, "notes": ["A learned potential took the relaxation's first steps, and DFT finished it. No distortion of lower symmetry was looked for, except any that an order of spins or orbitals brings, so the crystal may be unstable against one.", "The hull is built from a list of measured and predicted phases of these elements, in the same method. Most of those were relaxed by a learned potential and then loosely by DFT, which in a few left the potential's cell as it was.", "The states at the Fermi level are averaged over about 0.1 eV.", "A label such as Zn1 counts that element's sites, in the structure's order.", "Our list of phases has no other structure of this formula, so none was compared."], "structure": {"cell": {"a": 4.724, "c": 11.455}, "sites": [["Ba", "2g", 0, 0.5, 0.2587], ["Mg", "1a", 0, 0, 0], ["Zn", "1c", 0.5, 0.5, 0.5], ["Zn", "1d", 0, 0, 0.5], ["Zn", "2g", 0, 0.5, 0.8667], ["In", "1b", 0.5, 0.5, 0], ["In", "2g", 0, 0.5, 0.626]], "relaxed_in": "r²SCAN", "before_relaxation": {"source": "a calculated one from the Alexandria database", "space_group": "P-4m2", "cell": {"a": 4.718, "c": 11.809}, "sites": [["Ba", "2g", 0, 0.5, 0.2571], ["Mg", "1a", 0, 0, 0], ["Zn", "1c", 0.5, 0.5, 0.5], ["Zn", "1d", 0, 0, 0.5], ["Zn", "2g", 0, 0.5, 0.8651], ["In", "1b", 0.5, 0.5, 0], ["In", "2g", 0, 0.5, 0.6273]]}}, "values": {"formation_energy_eV_per_atom": -0.346, "energy_above_hull_meV_per_atom": 68, "cohesive_energy_eV_per_atom": 2.23, "band_gap_eV": 0.0, "states_at_fermi_level_per_eV_per_atom": 0.49, "unenhanced_sommerfeld_coefficient_mJ_per_K2_per_mol_of_atoms": 1.15, "density_g_per_cm3": 5.88, "volume_Å3_per_atom": 25.57, "magnetic_order": "none", "dimensions_of_bonding": 3, "is_polar": false, "nearest_neighbours_Å": {"Zn–In": 2.76, "Mg–Zn": 2.81, "Ba–In": 3.59}, "neighbours": {"Ba": "6 In (4 at 3.59 and 2 at 3.79 Å), 8 Zn at 3.64 Å and 2 Mg at 3.79 Å", "Mg": "4 Zn at 2.81 Å, 4 In at 3.34 Å and 4 Ba at 3.79 Å [distorted cuboctahedron]", "Zn1 and Zn2": "4 In at 2.77 Å, 4 Zn at 3.34 Å and 4 Ba at 3.64 Å", "Zn3": "3 In (1 at 2.76 and 2 at 2.81 Å), 2 Mg at 2.81 Å and 4 Ba at 3.64 Å", "In1": "4 Zn at 2.81 Å, 4 Mg at 3.34 Å and 4 Ba at 3.79 Å [distorted cuboctahedron]", "In2": "5 Zn (1 at 2.76 and 4 at 2.77 Å) and 4 Ba at 3.59 Å"}, "lowest_mixture_of_other_formulas": [{"formula": "BaIn2", "space_group": "Imma", "share_of_atoms": 0.45, "formation_energy_eV_per_atom": -0.655, "structure_is_from": "the Materials Project"}, {"formula": "BaMg4Zn9", "space_group": "I4/mcm", "share_of_atoms": 0.35, "formation_energy_eV_per_atom": -0.204, "structure_is_by_analogy": true}, {"formula": "BaZn5", "space_group": "Cmcm", "share_of_atoms": 0.113, "formation_energy_eV_per_atom": -0.26, "structure_is_from": "the Materials Project"}, {"formula": "BaZn13", "space_group": "Fm-3c", "share_of_atoms": 0.087, "formation_energy_eV_per_atom": -0.216, "structure_is_from": "the Materials Project"}], "energy_above_that_mixture_meV_per_atom": 68}, "notes_on_the_results": {"notes": ["The formation energy is relative to bcc Ba, hcp Mg, hcp Zn and tetragonal In.", "No lower state came from starting with parallel spins."]}, "run_times": {"relaxation_and_ground_state": ["The learned potential PET-MAD, first guess at the structure, which DFT may not use (10 atoms): 10 s on 4 vCPUs (AMD EPYC).", "r²SCAN single point, 5 runs (10 atoms): from 15 s (128 k-points, light settings) to 46 s (128 k-points, spin-polarised, light settings) on 4 vCPUs (AMD EPYC), summing to 2.0 min.", "r²SCAN relaxation (10 atoms, 144 k-points, 4 steps): 27 s on 4 vCPUs (AMD EPYC).", "r²SCAN relaxation (10 atoms, 384 k-points, 5 steps): 16 s on 16 vCPUs (AMD EPYC).", "r²SCAN single point with band energies (10 atoms, 196 k-points, bands at 101 k-points): 10 s on 16 vCPUs (AMD EPYC).", "Together these used 17 vCPU-minutes."]}}